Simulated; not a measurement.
{"formula": "Pb3GeO5", "space_group": "P2_1", "property": "point defect", "of": {"defect": "Ge vacancy"}, "method": {"name": "r²SCAN supercell at one k-point, searched from several starting structures in PBEsol, corrected for its size, and set against HSE06's band edges", "program": "VASP 6.6.1, with our DFT code for the band edges and the permittivity, and pydefect 0.10.1 for the correction"}, "notes": ["Charges from +4 to −4 were calculated, in a supercell of 72 atoms whose images lie 11.1 Å apart. There, at one mean-value k-point, away from Γ, VASP relaxed 67 defect structures with PBEsol, and then, with r²SCAN, the best at each charge that the defect held. A relaxation stops, often at its first step in the second functional, once it is predicted to gain under 4 meV more in the first or 8 meV in the second, and that gain is counted. One that runs out of steps may have up to 50 meV left. The size correction (after Kumagai and Oba) uses a static permittivity of 12 to 28 by axis.", "The remaining notes are on the crystal's structure and ground state.", "The gap in r²SCAN is typically 20 to 30% too narrow, by our tests.", "With spin–orbit coupling a gap in r²SCAN is usually too narrow, so it needn't be nearer the real one than the gap without."], "caution": "Some of these results are doubtful; see the notes after them.", "values": {"host_band_gap_eV": 3.31, "stable_charges": null, "transition_levels": [{"charges": "+3/+2", "above_valence_band_eV": 0.75, "below_conduction_band_eV": 2.55}, {"charges": "+2/0", "above_valence_band_eV": null, "below_conduction_band_eV": null}, {"charges": "0/-1", "above_valence_band_eV": null, "below_conduction_band_eV": null}, {"charges": "-1/-2", "above_valence_band_eV": 1.35, "below_conduction_band_eV": 1.96}, {"charges": "-2/-4", "above_valence_band_eV": 1.68, "below_conduction_band_eV": 1.63}], "formation_energy_with_fermi_level_at_valence_band_top_eV": {"+4": 2.5, "+3": 2.05, "+2": 2.81, "+1": 3.75, "0": null, "-1": 5.19, "-2": 6.54, "-4": 9.89}, "formation_energy_with_fermi_level_in_mid_gap_eV": 3.23, "growth_for_these_energies": {"favours_the_defect": "most", "chemical_potentials_from_elements_at_0_K_eV": {"Ge": -3.59}, "in_equilibrium_with": ["O₂ gas at 1000 K and 1 bar", "solid PbO from the Materials Project"]}, "opposite_growth": {"chemical_potentials_from_elements_at_0_K_eV": {"Ge": -0.71}, "in_equilibrium_with": ["elemental Pb", "solid Pb₅Ge₃O₁₁ from the Materials Project"], "adds_to_formation_energy_eV": 2.88}, "unpaired_electrons": {"+3": 1, "+2": 0, "0": 0, "-1": 1, "-2": 0, "-4": 0}}, "structure": {"cell": {"a": 5.314, "b": 10.552, "c": 5.543, "beta": 93.17}, "sites": [["Pb", "2a", 0.0058, 0, 0.019], ["Pb", "2a", 0.0146, 0.7332, 0.4953], ["Pb", "2a", 0.476, 0.2487, 0.0526], ["Ge", "2a", 0.4758, 0.0082, 0.5536], ["O", "2a", 0.1248, 0.6936, 0.8933], ["O", "2a", 0.2, 0.5434, 0.4029], ["O", "2a", 0.3332, 0.0691, 0.8109], ["O", "2a", 0.3296, 0.0904, 0.3058], ["O", "2a", 0.4265, 0.8446, 0.5323]], "relaxed_in": "r²SCAN", "starting_structure": "a measured one from the Crystallography Open Database"}, "ground_state": {"method": "r²SCAN", "program": "our DFT code", "energy_above_hull_meV_per_atom": 0, "magnetic_order": "none"}, "notes_on_the_results": {"notes": ["Aligned by the mean electrostatic potential, HSE06's valence-band top lies 0.41 eV below r²SCAN's, and its conduction-band bottom 0.14 eV above r²SCAN's, whose gap is 2.76 eV with the supercell's settings. These values leave out spin–orbit coupling, which narrows the ground state's gap by 0.17 eV. Unless it is said below, a deep level stays put while those edges move, so its depth changes by that edge's shift.", "The level (−2/−4) takes more than one electron at once (negative U), and there the charge −3 lies 0.14 eV higher with its hole self-trapped (and its self-interaction taken out).", "At a charge of −4, one Pb atom nearby moves 1.9 Å towards the site, and then has 5 O at 2.31 to 2.69 Å. At a charge of −2, one Pb atom nearby moves 2.6 Å towards the site, and then has 3 O at 2.16 to 2.34 Å, and two O have formed a bond of 1.46 Å. At a charge of −1, with one unpaired electron and 82% of the atoms' spin on two O, one Pb atom nearby moves 2.3 Å towards the site, and then has 4 O at 2.17 to 2.56 Å, and two O have formed a bond of 1.36 Å. At a charge of +2, one O atom nearby moves 1.8 Å, into the empty site, and then has 2 O at 1.39 to 1.48 Å, while one other O atom moves 1.7 Å, and 4 atoms have between them formed 3 O–O bonds of 1.39 to 1.48 Å. At a charge of +3, with one unpaired electron and 94% of the atoms' spin on four O, one O atom nearby moves 2.2 Å, into the empty site, and then has 1 O at 1.29 Å, while one other O atom moves 1.5 Å, and 4 atoms have between them formed 2 O–O bonds of 1.29 Å.", "At a charge of 0 it or the atoms near it can rearrange, but the best such structure that was found misses being stable by 0.32 eV where it comes nearest: one O atom nearby moves 1.9 Å, into the empty site, and then has 2 O at 1.41 to 1.49 Å, while one other O atom moves 1.6 Å away from the site.", "The following capture's numbers are only for information, and aren't settled, since one of its two states is never stable. At a charge of −3 the defect can capture an electron from the conduction-band bottom, which frees 1.77 eV. The atoms then move, by 6.2 amu^½ Å in mass-weighted distance, and give 0.94 eV to phonons, so the emission peaks at 0.82 eV. Of that relaxation, 0.33 eV is the correction for the cell's size, mostly for the ions' polarisation beyond it. The motion and its forces are only those within the cell. By the forces that set off that motion, the phonons' mean energy is 49 meV, and so the Huang–Rhys factor is 19. That makes the band 0.51 eV wide at half its height in the cold, and 0.59 eV at 300 K. The two states' parabolas cross 0.18 eV up, which is the classical barrier to capture without light. Any error in HSE06's gap passes into these energies. This capture is at the level (−3/−4), 1.54 eV above the valence-band top and 1.77 eV below the conduction-band bottom. That isn't among the levels above, since the state at a charge of −3 misses being stable by 0.14 eV where it comes nearest. In that state the hole traps itself. 28% of its orbital is on one Pb, with 46% in all on four O nearby. The Pb's 3 bonds to O, of 2.31 to 2.50 Å, shorten by between 0.11 and 0.14 Å. The Pb moves 0.24 Å relative to those neighbours.", "At a charge of +4, +3, +2, 0 and −2 at least one starting structure didn't settle, or rearranged the whole cell, and is left out. At a charge of −2 or above, the vacancy's holes can bond the anions around it in many ways. So further starting structures brought those anions together, or moved one towards the empty site. The most promising new structures, if any, were also relaxed in r²SCAN, and count where it finds them clearly lower. A still lower one isn't ruled out.", "The closed shell at a charge of 0 came out unstable beside a stable open one, from whose structure it wasn't started. So a lower form or spin of it may have been missed, and its energy and levels aren't settled.", "These numbers aren't settled, and are only for information. The charges that came out stable are +3, +2, −1, −2 and −4. With the Fermi level at the valence-band top, the formation energy came out at 4.71 eV at a charge of 0. Counted from the valence-band top, the runs put the level (+2/−1) at 0.80 eV.", "With the Fermi level at the valence-band top, the formation energy is 8.35 eV at a charge of −3. By these runs that charge is never stable.", "O₂ is taken as no richer than at 1000 K and 1 bar, and all else is at 0 K. With the Fermi level less than 0.83 eV below the conduction-band bottom its energy is below zero, so it would form until it had pushed the Fermi level back.", "The size correction reaches 1.6 eV, so the energy at a charge of −4 is less sure. Only the nearest neighbours are listed, so longer bonds may be left out. In such a compound of Pb, HSE06's gap may be too wide as well as too narrow, and the levels' depths err with it. The edges' error also passes into the formation energies of charged states, and of those with a shallow or localised carrier.", "The remaining notes are on the crystal's structure and ground state.", "Learned potentials relaxed some other structures of this formula and put them higher, and DFT didn't calculate them, so one may still be lower."], "on_the_method": {"known_error": "This sort of defect wasn't checked systematically, but donors' levels deeper than 0.1 eV were 0.4 eV from measured ones on average, and anion vacancies' 0.6 eV; formation energies were 0.5 eV off for Schottky and Frenkel pairs, nearly all in halides, and a like calculation of neutral oxygen vacancies was 0.8 eV off."}}, "run_times": {"this_property": ["Our DFT code, r²SCAN single point (18 atoms, 36 k-points): 20 s on 4 vCPUs (Intel Xeon 6975P-C).", "Our DFT code, HSE06 single point with band energies (18 atoms, 45 k-points, bands at 2 k-points): 2.7 min on 16 vCPUs (AMD EPYC).", "Our DFT code, r²SCAN single point with band energies (18 atoms, 64 k-points, bands at 4 k-points): 16 s on 4 vCPUs (AMD EPYC).", "Our DFT code, r²SCAN DFPT Γ-point phonons, permittivity and Born charges with their ground state (18 atoms, 48 k-points, further k-points of its own for the field's response): 83 s on 16 vCPUs (AMD EPYC).", "pydefect, finite-size charge corrections, 75 runs: 2 to 6 s each on 4 vCPUs, summing to 3.5 min.", "Its runs, timed or not, include those on the perfect crystal, and any on an element, but not those behind its hull of competing phases."]}}